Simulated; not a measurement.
{"property": "migration barrier, by several methods", "host": "SnO2", "host_structure": "rutile", "defect": "interstitial Cu", "charge": 2, "unpaired_electrons": 1, "definition": "The highest point of the lowest path that was found on which the guest can travel without end in at least one direction, counted from the defect's lowest form (a form is a relaxed local minimum), at a fixed charge and spin. As for diffusion in equilibrium, the path needn't pass through that form, though a guest that starts there has to get out of it first. The guest may take a host atom's site while that atom stays beside it (within 3.3 Å for the lowest form, unless the path has a lower one, and about 4.7 Å on the way, or 0.3 Å more in the larger cell). It leaves out the energy to form the defect, and any trapping at others. That path is r²SCAN's, for travel along [0 0 1]. A rough first look in r²SCAN tried the charges +2, +1 and 0, and set aside 0, for which it had no lowest form that held its carriers. This one was taken as the lowest of the rest over part of the gap. It needn't be the stable one at a given Fermi level.", "in_every_method": "The structures are r²SCAN's, in fixed supercells on the host's r²SCAN lattice, and the other methods' values are at those. A method shares the doubts of those that it builds on. There is no zero-point, thermal or spin–orbit term, and the two functionals have no added dispersion term. The number of unpaired electrons is held. A charged cell has a uniform background, and no correction, which would nearly cancel in a barrier.", "check_against_measurements": "The only measured barriers of interstitials in oxides were of H, Li and He in TiO₂, SnO₂ and In₂O₃. The methods agreed far better with each other than with those. The search can miss a lower form or path, which no later method would mend, and a measured barrier can include trapping or be along a harder direction.", "methods": [{"method": "r²SCAN", "program": "dft", "how": "Plane-wave PAW DFT, on the host's r²SCAN lattice, with the supercell fixed and all atoms free. Forms were relaxed from many starts and joined by climbing-image elastic bands, in r²SCAN at 420 eV, in 72 sites with one mean-value k-point. The search then went on from its low forms and hops in 270 sites with one mean-value k-point. In all it took 53 relaxations and 22 bands in r²SCAN. r²SCAN's barrier is from single points on the deciding structures, at 520 eV with 2×2×2 k-points. Those runs were made earlier, and aren't among the times below.", "known_error": "It missed 5 measured barriers in oxides by 0.42 eV on average (at worst 1.16 too low).", "barrier_eV": 0.32}, {"method": "HSE06", "program": "dft", "how": "r²SCAN's value, plus the change from r²SCAN to HSE06 in self-consistent single points, in 72 sites at 520 eV with one mean-value k-point.", "known_error": "It missed 5 measured barriers in oxides by 0.44 eV on average (at worst 1.17 too low).", "barrier_eV": 0.29}, {"method": "RPA+ on r²SCAN's orbitals", "program": "dft", "how": "r²SCAN's value, plus the change from r²SCAN to exact exchange with random-phase correlation and a local short-range correction, evaluated once on r²SCAN's orbitals. That is for the whole cell of 72 sites at 500 eV, without the cores' correlation, at the one k-point (½, ½, 0).", "known_error": "It missed 5 measured barriers in oxides by 0.47 eV on average (at worst 1.16 too low). Another k-point moved its change by up to 0.24 eV in a test with a small gap, and by 0.03 or less in four others.", "barrier_eV": 0.26, "each_run_with_its_scf": ["21.3 minutes on 32 vCPUs, with 25 GiB", "22.1 minutes on 32 vCPUs, with 24 GiB"]}, {"method": "RPA+ on HSE06's orbitals", "program": "dft", "how": "HSE06's value, plus the change from HSE06 to exact exchange with random-phase correlation and a local short-range correction, evaluated once on HSE06's orbitals. That is for the whole cell of 72 sites at 500 eV, without the cores' correlation, at the one k-point (½, ½, 0).", "known_error": "It missed 5 measured barriers in oxides by 0.47 eV on average (at worst 1.16 too low). Other k-points moved its change by up to 0.05 eV in five hops in Si and Ge.", "barrier_eV": 0.28, "each_run_with_its_scf": ["30.8 minutes on 32 vCPUs, with 36 GiB", "27.6 minutes on 32 vCPUs, with 36 GiB"]}, {"method": "CCSD(T) embedded in RPA+", "program": "dft", "how": "The value in RPA+ on HSE06's orbitals, plus the change when coupled cluster with singles, doubles and perturbative triples replaces it for 49 electrons on and around 1 Cu and 4 O, in the same cell and at the same k-point. It keeps about 8 to 11 virtual natural orbitals for each occupied one, with an MP2 correction for more. The rest of the crystal stays in RPA+.", "known_error": "It missed 5 measured barriers in oxides by 0.46 eV on average (at worst 1.13 too low). A larger region or more virtual orbitals moved it by up to 0.03 eV in five simple closed-shell hops.", "barrier_eV": 0.27, "each_run_with_its_scf_and_rpa": ["78.0 minutes on 60 vCPUs, with 62 GiB", "70.3 minutes on 60 vCPUs, with 73 GiB"]}], "warnings_in_those_runs": {"correlation_precision": "With these settings, the correlated method runs partly below double precision."}, "structures": {"about": "r²SCAN's places in the smaller cell, in Å, of the atoms near the change, at the minimum and then at the saddle, where like atoms are paired by nearness. The saddle needn't lie beside the minimum, so the arrows needn't show a single hop, and an atom's periodic image may be nearer to the guest than the place that is shown. A star marks CCSD(T)'s region.", "unit_cell_ang": [[4.76, 0.0, 0.0], [0.0, 4.76, 0.0], [0.0, 0.0, 3.2]], "supercell_ang": [[9.52, 0.0, 0.0], [0.0, 9.52, 0.0], [4.76, 4.76, 9.601]], "atoms": ["Cu* 0.00 0.00 0.00 → 0.00 0.00 -0.79", "O* 1.54 -1.02 0.00 → 1.49 -0.97 -0.09", "O* -1.54 1.02 0.00 → -1.49 0.98 -0.09", "O* 0.86 1.39 -1.49 → 0.98 1.49 -1.50", "O* -0.86 -1.39 -1.49 → -0.98 -1.49 -1.50", "O -0.85 -1.39 1.49 → -0.88 -1.45 1.54", "O 0.86 1.39 1.50 → 0.87 1.46 1.54", "Sn 0.04 -2.64 0.00 → 0.03 -2.60 0.05", "Sn -0.04 2.64 0.01 → -0.03 2.60 0.05", "Sn -2.48 -0.02 -1.63 → -2.60 -0.03 -1.64", "Sn 2.48 0.02 -1.63 → 2.60 0.03 -1.64", "O -1.48 0.90 -3.17 → -1.46 0.88 -3.13", "O 1.48 -0.91 -3.17 → 1.45 -0.87 -3.13", "Sn 2.48 0.02 1.64 → 2.38 0.02 1.61", "Sn -2.48 -0.02 1.64 → -2.38 -0.01 1.61"]}, "run_times": ["r²SCAN single point, in the DFT code, 2 runs (73 atoms): 14 to 16 s each on 16 vCPUs (AMD EPYC).", "HSE06 single point, in the DFT code, 2 runs (73 atoms): 87 to 90 s each on 16 vCPUs (AMD EPYC).", "RPA+ single point on r²SCAN's orbitals, in the DFT code, 2 runs (73 atoms): 1,279 to 1,328 s each on 32 vCPUs (AMD EPYC).", "RPA+ single point on HSE06's orbitals, in the DFT code, 2 runs (73 atoms): 1,659 to 1,847 s each on 32 vCPUs (AMD EPYC).", "CCSD(T) within RPA+ single point on HSE06's orbitals, in the DFT code, 2 runs (73 atoms): 4,221 to 4,680 s each on 60 vCPUs (Intel Xeon)."]}